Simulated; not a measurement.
{"formula": "YSF", "space_group": "P4/nmm", "property": "point defect", "of": {"defect": "N on S's site"}, "method": {"name": "HSE06 supercell at one k-point, with the atoms held where r²SCAN left them after a search in PBEsol, and corrected for its size", "program": "VASP 6.6.1, with our DFT code for the band gap and the permittivities, our DFT code for the step to the valence-band top, and pydefect 0.10.1 for the correction", "known_error": "Only two deep acceptors' levels were checked, which were 0.06 and 0.13 eV deeper than measured. Any check of this hybrid's levels against measurement, here or in the notes, used r²SCAN's step from the supercell's highest filled level to the valence-band top. None was repeated with the hybrid's own step, which is used here. That step is calculated in our DFT code, and is taken to be the same in VASP."}, "notes": ["Charges from +3 to −1 were calculated, in a supercell of 48 atoms whose images lie 10.2 Å apart. There, at one mean-value k-point, away from Γ, VASP relaxed 15 defect structures with PBEsol, and then, with r²SCAN, the best at each charge that the defect held. A relaxation stops, often at its first step in the second functional, once it is predicted to gain under 4 meV more in the first or 8 meV in the second, and that gain is counted. One that runs out of steps may have up to 50 meV left. The size correction (after Kumagai and Oba) uses a static permittivity of 14.4 to 16.1 by axis.", "Only the nearest neighbours are listed, so longer bonds may be left out.", "The remaining notes are on the crystal's structure and ground state.", "The gap in r²SCAN is typically 20 to 30% too narrow, by our tests."], "caution": "The crystal's structure or ground state is in some doubt; see the notes after the results.", "values": {"host_band_gap_eV": 2.28, "stable_charges": [2, 1, -1], "transition_levels": [{"charges": "+2/+1", "above_valence_band_eV": 0.66, "below_conduction_band_eV": 1.62}, {"charges": "+1/-1", "above_valence_band_eV": 0.97, "below_conduction_band_eV": 1.32}]}, "structure": {"origin_choice": 2, "cell": {"a": 3.777, "c": 6.822}, "sites": [["Y", "2c", 0.25, 0.25, 0.227], ["S", "2c", 0.25, 0.25, 0.6457], ["F", "2a", 0.75, 0.25, 0]], "relaxed_in": "r²SCAN", "starting_structure": "a calculated one from the Materials Project"}, "ground_state": {"method": "r²SCAN", "program": "our DFT code", "energy_above_hull_meV_per_atom": 0, "magnetic_order": "none"}, "notes_on_the_results": {"notes": ["VASP then ran HSE06 on four of the defect's structures and on the perfect cell, with the atoms held. Those are the states that were stable in r²SCAN or might become so, and the hybrid hasn't tested any other charge. The valence-band top is the perfect cell's highest level, moved by HSE06's own step from its k-point to the true top, and the gap of 2.3 eV is HSE06's by our DFT code. The step from the perfect cell's highest filled level to the valence-band top is 0.21 eV, by two HSE06 runs in our DFT code on r²SCAN's structures: the perfect supercell at its one k-point, and the crystal's own cell on a k-mesh. Having only one k-point shifts that level, usually downwards through the exact exchange, and counting the step from it cancels that error.", "As the Fermi level rises through the gap, the defect's charge goes from +2 to +1, then −1. (+2/+1) lies 0.66 eV above the valence-band top and 1.62 eV below the conduction-band bottom. (+1/−1) lies 0.97 eV above the valence-band top and 1.32 eV below the conduction-band bottom. It takes more than one electron at once (negative U), and there the charge 0 lies 0.55 eV higher.", "Counting from the valence-band top, the study from r²SCAN's energies, in the same gap, has (+2/+1) at 0.75 eV; (+1/−1) at 0.89 eV. That study's figures are by VASP.", "At a charge of −1, it has 5 Y at 2.16 to 2.75 Å, 4 F at 2.89 to 2.96 Å and 4 S at 3.42 to 3.53 Å, where S had 5 Y at 2.81 to 2.86 Å, 4 F at 3.07 Å and 4 S at 3.33 Å, and one Y atom has moved 0.9 Å towards the defect's site. At a charge of +1, it has 3 S at 1.77 to 3.36 Å, 3 Y at 2.32 to 2.69 Å and 2 F at 3.03 to 3.20 Å, where S had 5 Y at 2.81 to 2.86 Å, 4 F at 3.07 Å and 4 S at 3.33 Å (of which 2 Y are now 3.32 to 3.94 Å away, 1 S is now 3.81 Å away and 2 F are now 3.33 to 3.82 Å away), and lies 1.0 Å off the site. At a charge of +2, with one unpaired electron and 73% of the atoms' spin on one N, it has 3 S at 1.70 to 3.10 Å and 2 Y at 2.39 to 2.48 Å, where S had 5 Y at 2.81 to 2.86 Å, 4 F at 3.07 Å and 4 S at 3.33 Å (of which 3 Y are now 3.38 to 4.25 Å away, 1 S is now 3.86 Å away and 4 F are now 3.31 to 4.06 Å away), and lies 1.3 Å off the site.", "The remaining notes are on the crystal's structure and ground state.", "Only estimates put some other structures of this formula higher, so one may still be lower. They rest partly on a stored DFT result in our DFT code's r²SCAN, and partly on a structure that a learned potential relaxed, and DFT didn't."]}, "run_times": {"this_property": ["Our DFT code, r²SCAN single point (6 atoms, 100 k-points): 4 s on 4 vCPUs (AMD EPYC).", "Our DFT code, HSE06 single point (6 atoms, 108 k-points): 10 s on 16 vCPUs (AMD EPYC).", "Our DFT code, r²SCAN single point with band energies (6 atoms, 216 k-points, bands at 4 k-points): 6 s on 4 vCPUs (AMD EPYC).", "Our DFT code, r²SCAN DFPT Γ-point phonons, permittivity and Born charges with their ground state (6 atoms, 150 k-points, further k-points of its own for the field's response): 30 s on 4 vCPUs (AMD EPYC).", "pydefect, finite-size charge corrections, 28 runs: 2 to 3 s each on 4 vCPUs, summing to 70 s.", "Our DFT code, HSE06 single point of the perfect supercell for the step to the valence-band top (48 atoms, 1 k-point): 30 s on 16 vCPUs (Intel Xeon).", "Our DFT code, HSE06 single point with band edges for the step to the valence-band top (6 atoms, 196 k-points): 25 s on 16 vCPUs (Intel Xeon).", "Its runs, timed or not, include those on the perfect crystal, and the semilocal search for the defect's structures."]}}